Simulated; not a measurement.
{"formula": "La4Bi3", "space_group": "I-43d", "property": "relaxed structure and formation energy", "method": {"name": "r²SCAN+rVV10", "program": "our DFT code", "known_error": "On compounds with a large volume per atom in our tests, it missed measured formation enthalpies by 0.06 eV per atom and volumes by 1.7% on average. Its competing phases and elements may have used one too. Put on one zero, their energies agreed within 0.13 meV per atom in nine of ten, but about one magnetic run in fifty ended in another state."}, "notes": ["A learned potential took the relaxation's first steps, and DFT finished it. No distortion of lower symmetry was looked for, except any that an order of spins or orbitals brings, so the crystal may be unstable against one.", "The hull is built from a list of measured and predicted phases of these elements, in the same method. Most of those were relaxed by a learned potential and then loosely by DFT, which in a few left the potential's cell as it was.", "Without spin–orbit coupling, which lowers free atoms of Tl, Pb, Bi and Po, the cohesive energy is too high.", "The states at the Fermi level are averaged over about 0.1 eV.", "The formation energy is relative to double hcp La and rhombohedral Bi.", "Our list of phases has no other structure of this formula, so none was compared."], "caution": "Some of these results are doubtful; see the notes after them.", "values": {"formation_energy_eV_per_atom": -1.128, "energy_above_hull_meV_per_atom": 16, "cohesive_energy_eV_per_atom": 4.64, "band_gap_eV": 0.0, "states_at_fermi_level_per_eV_per_atom": 0.68, "unenhanced_sommerfeld_coefficient_mJ_per_K2_per_mol_of_atoms": 1.61, "density_g_per_cm3": 8.19, "volume_Å3_per_atom": 34.23, "magnetic_order": "ferromagnetic", "kind_of_order_is_decided_in_this_method": true, "net_moment_μB_per_formula_unit": 2.58, "formation_energy_with_spin_orbit_eV_per_atom": -1.109, "band_gap_with_spin_orbit_eV": 0.0, "states_at_fermi_level_with_spin_orbit_per_eV_per_atom": 0.65, "dimensions_of_bonding": 3, "is_polar": false, "nearest_neighbours_Å": {"La–Bi": 3.28}, "neighbours": {"La": "6 Bi (3 at 3.28 and 3 at 3.55 Å) and 3 La at 3.80 Å", "Bi": "8 La (4 at 3.28 and 4 at 3.55 Å)"}, "lowest_mixture_of_other_formulas": [{"formula": "LaBi", "space_group": "Fm-3m", "share_of_atoms": 0.571, "formation_energy_eV_per_atom": -1.305, "structure_is_from": "the Materials Project"}, {"formula": "La2Bi", "space_group": "I4/mmm", "share_of_atoms": 0.429, "formation_energy_eV_per_atom": -0.93, "structure_is_from": "the Materials Project"}], "energy_above_that_mixture_meV_per_atom": 16}, "measured": ["The measured melting point is 1943 ± 30 K (assessed by the Alloy Phase Diagram Program).", "Measured: band gap 0 eV (anti-Th3P4 type, a metal, no gap)."], "structure": {"cell": {"a": 9.86}, "sites": [["La", "16c", 0.0707, 0.0707, 0.0707], ["Bi", "12a", 0.375, 0, 0.25]], "relaxed_in": "r²SCAN+rVV10", "before_relaxation": {"source": "a calculated one from the Materials Project", "space_group": "I-43d", "cell": {"a": 9.922}, "sites": [["La", "16c", 0.0704, 0.0704, 0.0704], ["Bi", "12a", 0.375, 0, 0.25]]}}, "notes_on_the_results": {"notes": ["The values with spin–orbit coupling rest on a further run, with no atom moved and the spins started along c. All the others leave it out. In our tests on six compounds, our DFT code and VASP differed by 0.01 eV per atom on average in the coupling's effect on the formation energy. The coupling's change in the states at the Fermi level is only rough, above all near a band's edge, since its tetrahedra aren't corrected for the bands' curvature. The states vary steeply with energy near the Fermi level, so their average can be far from the density at that level itself.", "The relaxed crystal is itself among the listed phases, one from the Materials Project, and the Materials Project or the COD lists a sample in its space group.", "DFT often gives a metal weak moments that the real one lacks, so this one's may not be real."]}, "run_times": {"relaxation_and_ground_state": ["Our DFT code, r²SCAN+rVV10 single point, 4 runs (14 atoms): from 16 s (5×5×5 k-mesh, light settings) to 2.2 min (3×3×3 k-mesh, spin-polarised) on 4 vCPUs, summing to 4.8 min.", "Our DFT code, r²SCAN+rVV10 single point, 7 runs (spin-polarised, light settings): from 19 s to 2.1 min (both of those: 14 atoms, 5×5×5 k-mesh) on 16 vCPUs, summing to 4.9 min.", "Our DFT code, r²SCAN+rVV10 relaxation, 2 runs (14 atoms, 5×5×5 k-mesh, 4 steps): 30 s and 62 s (spin-polarised) on 4 vCPUs (AMD EPYC 9R45).", "Our DFT code, r²SCAN+rVV10 single point with band energies, 2 runs (14 atoms, 6×6×6 k-mesh, bands at 29 k-points, spin-polarised): 40 to 48 s each on 16 vCPUs.", "Our DFT code, r²SCAN+rVV10 single point with band energies (14 atoms, 6×6×6 k-mesh, bands at 2 k-points, spin-polarised): 2.0 min on 4 vCPUs (Intel Xeon 6975P-C).", "Our DFT code, r²SCAN+rVV10 single point with density of states (14 atoms, 4×4×4 k-mesh, 8×8×8 k-mesh for the density of states, spin-polarised): 35 s on 16 vCPUs (Intel Xeon).", "Our DFT code, r²SCAN+rVV10+SOC single point with density of states (14 atoms, 4×4×4 k-mesh, 8×8×8 k-mesh for the density of states): 37 s on one H100 GPU.", "Together these used 2.4 vCPU-hours and 37 s of an H100."]}}